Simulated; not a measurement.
{"formula": "Cu2InS3", "space_group": "Cc", "property": "band gap", "method": {"name": "HSE06, without phonons or spin–orbit coupling, but for the values that name the coupling", "program": "dft", "known_error": "In our tests HSE06 closed several narrow gaps, of up to 0.3 eV, and an optical one of 0.75 eV. A zero can also be false where the real crystal has a lower symmetry."}, "notes": ["The calculation keeps the crystal's symmetry, so it could miss a gap that needs orbitals or charges to order, or atoms to pair."], "values": {"band_gap_eV": 0.0, "band_gap_with_spin_orbit_eV": 0.0}, "structure": {"cell": {"a": 6.645, "b": 11.49, "c": 6.598, "beta": 109.32}, "sites": [["Cu", "4a", 0, 0.0809, 0], ["Cu", "4a", 0.0132, 0.2457, 0.5015], ["In", "4a", 0.0154, 0.4081, 0.0115], ["S", "4a", 0.3698, 0.0927, 0.1112], ["S", "4a", 0.374, 0.2655, 0.6374], ["S", "4a", 0.4085, 0.4164, 0.1377]], "relaxed_in": "r²SCAN", "starting_structure": "a calculated one from the Alexandria database"}, "ground_state": {"method": "r²SCAN", "program": "dft", "energy_above_hull_meV_per_atom": 0, "band_gap_eV": 0.0, "magnetic_order": "none"}, "notes_on_the_results": {"notes": ["When HSE06 is made self-consistent with spin–orbit coupling, there is still no gap."]}, "run_times": {"this_property": ["HSE06 single point with band energies (12 atoms, 4×4×4 k-mesh, bands at 5 k-points): 43 s on 16 vCPUs (AMD EPYC).", "HSE06 single point (12 atoms, 4×4×4 k-mesh): 32 s on 16 vCPUs (AMD EPYC).", "r²SCAN+SOC single point with band energies (12 atoms, 5×5×5 k-mesh, with a search for the band edges over many further k-points): 41 s on 16 vCPUs (AMD EPYC).", "HSE06+SOC single point with band energies (12 atoms, 4×4×4 k-mesh, bands at 1 k-point): 3.8 min on 32 vCPUs (AMD EPYC).", "Together these used 2.5 vCPU-hours."]}}